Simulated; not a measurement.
{"series": "Binding of L, with a charge of −1, to give Ta(V) with 6 × L, at a net charge of −1", "what_changes": "the ligand L", "about": "These values are gathered from the members' own records, and the series may have further members that aren't given here. A pair of members is compared in the methods that have both. The methods disagree on it if two put it in opposite orders, each by more than any stated margin, and it's otherwise too close to tell if one is within that margin. Signs are counted likewise. A percentage is null where the mean size is within the margin. Agreement between methods doesn't show that they're right.", "quantities": [{"quantity": "log₁₀ K of binding, with no outer waters", "methods_and_checks": ["Single points in def2-TZVPD and SMD water, with any CCSD(T) in a local approximation (DLPNO) and near its basis limit, on B3LYP-D4's structures and vibrations of the lowest forms that a learned potential proposed, at 25 °C. Each species' form was chosen by ωB97M-V, allowing for outer waters, and so needn't be its lowest without them, or in another method. Against 553 binding constants that were measured, or follow from measured constants, ωB97M-V's values with no outer waters were 9.3 powers of ten off on average (185% of their mean size), with a mean error of +9.3. The other methods' average misses were: PBE0-D3(BJ) 10.0, r²SCAN-D4 10.1, LC-ωPBE-D3(BJ) 10.4, CCSD(T) 9.1 (on 188). Between like-charged cases that differ only in the ion or the ligand, the 2741 changes were off by 121% of their measured mean size, and 93% of the 1754 of a power of ten or more had the right sign. Within one oxidation state, the 2708 changes were off by 120% of their measured mean size, and 93% of the 1736 of a power of ten or more had the right sign. The check of ωB97M-V, whose marks were 2 powers of ten, 50% and 85%, was missed.", "The local approximation can err more for a metal's oxo ions than for other species. On seven such reactions it was within 0.04 eV of canonical CCSD(T) for four, and off by 1.0, 2.2 and 2.3 powers of ten for the rest, the last being for HMnO₄'s pKa with no outer waters, which it puts at −2.0 against the canonical −4.3 (about 50% off)."], "members": [{"member": "chloride, as Cl⁻", "note": "[TaCl₅(H₂O)] + Cl⁻ ⇌ [TaCl₆]⁻ + H₂O.", "ωB97M-V": 11.0, "PBE0-D3(BJ)": 12.0, "r²SCAN-D4": 11.5, "LC-ωPBE-D3(BJ)": 11.7, "CCSD(T)": 12.3}, {"member": "fluoride, as F⁻", "note": "[TaF₅(H₂O)₂] + F⁻ ⇌ [TaF₆]⁻ + 2 H₂O.", "ωB97M-V": 29.8, "PBE0-D3(BJ)": 30.7, "r²SCAN-D4": 30.1, "LC-ωPBE-D3(BJ)": 30.7, "CCSD(T)": 32.1}], "agreement": {"margin": 0.5, "all methods": {"on_each_member's_sign": {"agree": 2, "disagree": 0}, "on_each_pair's_order": {"agree": 1, "disagree": 0}}, "PBE0-D3(BJ) against ωB97M-V": {"on_each_member's_sign": {"agree": 2, "disagree": 0}, "on_each_pair's_order": {"agree": 1, "disagree": 0}, "mean_difference": 0.95, "mean_absolute_difference_as_percent_of_the_mean_size": 4.7, "mean_absolute_difference_in_changes_between_members_as_percent_of_their_mean_size": 0.5}, "r²SCAN-D4 against ωB97M-V": {"on_each_member's_sign": {"agree": 2, "disagree": 0}, "on_each_pair's_order": {"agree": 1, "disagree": 0}, "mean_difference": 0.4, "mean_absolute_difference_as_percent_of_the_mean_size": 2.0, "mean_absolute_difference_in_changes_between_members_as_percent_of_their_mean_size": 1.1}, "LC-ωPBE-D3(BJ) against ωB97M-V": {"on_each_member's_sign": {"agree": 2, "disagree": 0}, "on_each_pair's_order": {"agree": 1, "disagree": 0}, "mean_difference": 0.8, "mean_absolute_difference_as_percent_of_the_mean_size": 3.9, "mean_absolute_difference_in_changes_between_members_as_percent_of_their_mean_size": 1.1}, "CCSD(T) against ωB97M-V": {"on_each_member's_sign": {"agree": 2, "disagree": 0}, "on_each_pair's_order": {"agree": 1, "disagree": 0}, "mean_difference": 1.8, "mean_absolute_difference_as_percent_of_the_mean_size": 8.8, "mean_absolute_difference_in_changes_between_members_as_percent_of_their_mean_size": 5.3}}}, {"quantity": "the product's shortest bond from the centre to that ligand, in Å", "methods_and_checks": ["B3LYP-D4 in C-PCM water, with no outer waters. Each species' form was chosen by ωB97M-V, allowing for outer waters, and so needn't be its lowest without them, or in another method."], "members": [{"member": "chloride, as Cl⁻", "note": "In [TaCl₆]⁻.", "B3LYP-D4": 2.385}, {"member": "fluoride, as F⁻", "note": "In [TaF₆]⁻.", "B3LYP-D4": 1.926}]}]}